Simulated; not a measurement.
{"formula": "Ti4Al", "space_group": "Imma", "property": "Bader charges", "method": {"name": "r²SCAN, with Bader's analysis of an all-electron density by linearised augmented plane waves (LAPW), on the structure that was relaxed by PAW", "program": "The DFT code, after a first analysis in the DFT code", "known_error": "LAPW is used since a first analysis by PAW showed a very flat density between the atoms. There a small change of the density can create, remove or multiply the electrons outside the atoms, and the DFT code warns that even a small error or strain can change an atom's charge by over 1 e. We give no figure for LAPW's own error, and these values are for one functional, one volume and one k-mesh, and for its default basis. A larger basis can still change or remove a faint maximum."}, "notes": ["Sites are numbered by element in the order of the structure's list, and are given only where an element's atoms differ by 0.05 e or more.", "A Bader charge is not an oxidation state: in a salt it's usually smaller, and in an alloy it also counts how the atoms share the space.", "Our own script averages the atoms' charges, and gives any maximum of the density on a bond between two like atoms of a non-metal or metalloid to those atoms.", "Electrons between the atoms, as in an electride, count as an atom's unless the density has a maximum there.", "The remaining notes are on the crystal's structure and ground state.", "r²SCAN can give a metal moments that are too large, or that the real one lacks, and can choose the wrong order."], "structure": {"cell": {"a": 4.501, "b": 5.559, "c": 13.465}, "sites": [["Ti", "4a", 0, 0, 0], ["Ti", "4e", 0, 0.25, 0.3972], ["Ti", "8h", 0, 0.0003, 0.1998], ["Al", "4e", 0, 0.25, 0.6106]], "relaxed_in": "r²SCAN", "starting_structure": "a calculated one from the Alexandria database"}, "values": {"mean_charges_e": {"Ti": 0.32, "Al": -1.26}, "charges_of_unlike_sites_e": {"Ti1": 0.35, "Ti2": 0.59, "Ti3": 0.16}, "mean_basin_volumes_Å3": {"Ti": 15.5, "Al": 22.3}}, "ground_state": {"method": "r²SCAN", "program": "dft", "energy_above_hull_meV_per_atom": 47, "magnetic_order": "antiferromagnetic"}, "notes_on_the_results": {"notes": ["LAPW finds no maxima of the density that belong to no atom, but a small change of the density could create some.", "A run by PAW on the same build, with a cutoff of 700 eV, has no electrons outside the atoms, and the same charges within 0.01 e.", "The LAPW run was spin-polarised, and its cell of 20 atoms ended with an absolute magnetisation of 13.53 μB, for the first analysis's 13.37."]}, "run_times": {"this_property": ["r²SCAN single point with Bader charges (20 atoms, 270 k-points, spin-polarised): 78 s on 16 vCPUs (AMD EPYC).", "r²SCAN all-electron LAPW single point with Bader charges (20 atoms, 270 k-points, spin-polarised): 14 min on 4 vCPUs (Intel Xeon).", "r²SCAN single point with Bader charges (20 atoms, 270 k-points, spin-polarised, 700 eV cutoff): 90 s on 4 vCPUs (Intel Xeon).", "Together these used 82 vCPU-minutes."]}}